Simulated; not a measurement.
{"formula": "Ba2AuNpS5", "space_group": "Cmc2_1", "property": "band gap", "method": {"name": "HSE06, without phonons or spin–orbit coupling", "program": "dft", "known_error": "In our tests HSE06 left no gap in two magnets that are measured to have one of about 1 eV or more."}, "notes": ["The calculation keeps the crystal's symmetry, so it could miss a gap that needs orbitals or charges to order, or atoms to pair.", "The remaining notes are on the crystal's structure and ground state.", "A partly filled 5f shell has several states in r²SCAN, and a calculation can end in one that is up to 0.1 eV per atom above the lowest, with another gap and another ranking of the magnetic orders.", "The ground state's moments on neptunium are the spins alone, without the orbital moments that spin–orbit coupling brings. The real moments on neptunium, and their order, may be quite different, or they may vanish.", "r²SCAN puts the filled 5f levels of neptunium too high and the empty ones too low, which can close a gap, and then makes its magnetic order unreliable.", "r²SCAN+rVV10 can give a metal moments that are too large, or that the real one lacks, and can choose the wrong order."], "caution": "Some of these results are doubtful; see the notes after them.", "values": {"band_gap_eV": 0.0}, "structure": {"cell": {"a": 4.079, "b": 17.923, "c": 12.71}, "sites": [["Ba", "4a", 0, 0.1179, 0], ["Ba", "4a", 0, 0.1233, 0.369], ["Au", "4a", 0, 0.4552, 0.2532], ["Np", "4a", 0, 0.1971, 0.6781], ["S", "4a", 0, 0.0499, 0.6499], ["S", "4a", 0, 0.297, 0.0379], ["S", "4a", 0, 0.3018, 0.3212], ["S", "4a", 0, 0.3421, 0.6829], ["S", "4a", 0, 0.4979, 0.9281]], "relaxed_in": "r²SCAN+rVV10", "starting_structure": "a calculated one from the Alexandria database"}, "ground_state": {"method": "r²SCAN+rVV10", "program": "dft", "energy_above_hull_meV_per_atom": 68, "band_gap_eV": 0.0, "band_gap_with_spin_orbit_eV": 0.0, "magnetic_order": "ferrimagnetic"}, "notes_on_the_results": {"notes": ["Neither spin has a gap at the Fermi level in HSE06.", "HSE06's state is the lower of two that were found with the d or f orbitals filled differently, by 3 meV per atom.", "The remaining notes are on the crystal's structure and ground state.", "A distortion to a lower symmetry strains the crystal by up to 0.3% and shifts atoms by up to 0.09 Å, which is averaged out in the structure that is given.", "Spin–orbit coupling takes the ground state's density of states at the Fermi level from 0.18 to 0.41 per eV per atom."]}, "run_times": {"this_property": ["HSE06 single point with band energies, 3 runs (18 atoms, 60 k-points, bands at 10 k-points, spin-polarised): 30 min to 5.6 h each on 32 vCPUs (Intel Xeon), summing to 7.4 h.", "PBEsol+U single point, 3 runs (18 atoms, 10 k-points, spin-polarised): 56 s to 5.9 min each on 4 vCPUs, summing to 7.8 min.", "PBEsol+U search for the lowest filling of the orbitals (18 atoms, 10 k-points, spin-polarised, light settings): 11 min on 4 vCPUs (Intel Xeon).", "HSE06 single point with band energies, with its SCF unconverged, 2 runs (18 atoms, 60 k-points, bands at 10 k-points, spin-polarised): 2.3 to 7.8 min each on 32 vCPUs (Intel Xeon).", "Together these used 244 vCPU-hours."]}}